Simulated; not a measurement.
{"formula": "Rb3BaBi(P2O7)2", "space_group": "P2_1", "property": "Bader charges", "method": {"name": "r²SCAN, with Bader's analysis of the density", "program": "our DFT code", "known_error": "In our tests on over 100 crystals, our DFT code's and VASP's mean charges of an element differed by 0.01 e in the median, and by about 0.3 e at most, in perchlorates, where our DFT code's match a calculation with all the electrons."}, "notes": ["Sites are numbered by element in the order of the structure's list, and are given only where an element's atoms differ by 0.05 e or more.", "A Bader charge is not an oxidation state: in a salt it's usually smaller, and in an alloy it also counts how the atoms share the space.", "Our own script averages the atoms' charges, and gives any maximum of the density on a bond between two like atoms of a non-metal or metalloid to those atoms.", "The values leave out spin–orbit coupling.", "The remaining notes are on the crystal's structure and ground state.", "With spin–orbit coupling a gap in r²SCAN is usually too narrow, so it needn't be nearer the real one than the gap without."], "caution": "The crystal's structure or ground state is in some doubt; see the notes after the results.", "structure": {"cell": {"a": 8.928, "b": 9.922, "c": 9.114, "beta": 106.67}, "sites": [["Rb", "2a", 0.0164, 0, 0.2389], ["Rb", "2a", 0.1852, 0.052, 0.7967], ["Rb", "2a", 0.3219, 0.661, 0.1907], ["Ba", "2a", 0.2552, 0.3268, 0.4782], ["Bi", "2a", 0.5014, 0.6379, 0.7731], ["P", "2a", 0.1265, 0.3092, 0.0889], ["P", "2a", 0.178, 0.7068, 0.5615], ["P", "2a", 0.368, 0.3694, 0.9334], ["P", "2a", 0.3807, 0.93, 0.5228], ["O", "2a", -0.0037, 0.7608, 0.0506], ["O", "2a", 0.0036, 0.6903, 0.5092], ["O", "2a", 0.0765, 0.4019, 0.1972], ["O", "2a", 0.2106, 0.8585, 0.507], ["O", "2a", 0.2285, 0.193, 0.1785], ["O", "2a", 0.2466, 0.7062, 0.7381], ["O", "2a", 0.248, 0.4073, 0.0293], ["O", "2a", 0.2721, 0.6087, 0.4948], ["O", "2a", 0.2743, 0.3526, 0.7686], ["O", "2a", 0.3578, 0.0752, 0.5603], ["O", "2a", 0.4175, 0.9098, 0.3714], ["O", "2a", 0.4497, 0.2386, 0.0016], ["O", "2a", 0.484, 0.4855, 0.9608], ["O", "2a", 0.4999, 0.3553, 0.3468]], "relaxed_in": "r²SCAN", "starting_structure": "a measured one from the Crystallography Open Database"}, "values": {"mean_charges_e": {"Rb": 0.9, "Ba": 1.69, "Bi": 2.11, "P": 3.84, "O": -1.56}, "charges_of_unlike_sites_e": {"O1": -1.58, "O2": -1.58, "O3": -1.57, "O4": -1.62, "O5": -1.55, "O6": -1.51, "O7": -1.62, "O8": -1.57, "O9": -1.58, "O10": -1.58, "O11": -1.57, "O12": -1.51, "O13": -1.52, "O14": -1.54}, "mean_basin_volumes_Å3": {"Rb": 27.3, "Ba": 24.5, "Bi": 18.2, "P": 2.9, "O": 17.4}}, "ground_state": {"method": "r²SCAN", "program": "our DFT code", "energy_above_hull_meV_per_atom": 0, "magnetic_order": "none"}, "notes_on_the_results": {"notes": ["The remaining notes are on the crystal's structure and ground state.", "The ground state's band edges weren't searched for again with spin–orbit coupling, so its gap with that may be too wide.", "Without spin–orbit coupling, a wide gap in r²SCAN of an oxide of Bi is typically within about 10% of the measured edge of absorption."]}, "run_times": {"this_property": ["Our DFT code, r²SCAN single point with Bader charges (46 atoms, 48 k-points): 61 s on 16 vCPUs (AMD EPYC)."]}}